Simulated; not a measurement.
{"formula": "DyCuSn", "space_group": "P6_3mc", "property": "pair of antisites", "of": {"defect": "Cu and Sn on each other's sites", "charge": 0}, "method": {"name": "r²SCAN supercell, relaxed in a fixed cell", "program": "our DFT code", "known_error": "It wasn't checked against measurement; in our tests larger cells changed it by up to 0.52 eV, and may change it by more where the two atoms aren't neighbours or leave their sites."}, "notes": ["Two nearby atoms of unlike elements, from among Cu, Dy and Sn, were exchanged in a supercell of 48 atoms that repeats every 10.7 Å, and all atoms were relaxed in the fixed cell.", "The values leave out spin–orbit coupling.", "The remaining notes are on the crystal's structure and ground state.", "Dy is calculated as trivalent, with its 4f electrons held in the core, so their moment and levels are left out. Its PAW file is pslibrary's, regenerated with an added f projector that was set by agreement with VASP.", "The ground state's values with spin–orbit coupling are our DFT code's without it, plus the changes that VASP finds in r²SCAN, since our DFT code can't add it with our PAW files that hold 4f electrons in the core."], "structure": {"cell": {"a": 4.503, "c": 7.277}, "sites": [["Dy", "2a", 0, 0, 0], ["Cu", "2b", "1/3", "2/3", 0.1739], ["Sn", "2b", "1/3", "2/3", 0.7693]], "relaxed_in": "r²SCAN", "starting_structure": "a calculated one from the Materials Project"}, "values": {"energy_to_exchange_two_nearby_atoms_eV": 2.18}, "ground_state": {"method": "r²SCAN", "program": "our DFT code", "energy_above_hull_meV_per_atom": 0, "magnetic_order_without_4f_moments": "none"}, "notes_on_the_results": {"notes": ["The cheapest pair that stays exchanged is Cu–Sn (2.69 Å), whose exchange takes 2.18 eV.", "The mean distance to the atoms that were nearest to each site goes from 2.81 to 3.00 Å with Sn on Cu's site (3 Dy, 3 Sn and 1 Cu, which end at 2.57 to 3.27 Å) and from 2.75 to 2.64 Å with Cu on Sn's site (1 Sn and 3 Cu, which end at 2.57 to 2.86 Å). Those atoms are each site's nearest before the swap, and needn't be so afterwards.", "A learned potential (PET-OMat) gave DFT its first guesses, and found no other low minimum by pushing the atoms around this pair, leaving aside any in which it goes back. Also relaxed: Cu–Sn (2.94 Å), 0.39 eV higher; Cu–Dy (3.52 Å) from a pushed guess, 1.56 eV higher; Cu–Dy (3.52 Å) from its first guess, 1.76 eV higher. Part of that comparison is only on the relaxation's coarser k-points. Cu–Dy (2.89 Å) doesn't count, since on relaxing one of the two atoms goes back to its own site. But the exchange of Cu–Dy (2.89 Å) then leaves another defect, with an atom of Cu 1.9 Å from the nearest Cu site. That takes only about 1.7 eV, on the relaxation's k-points and with no further check, so the crystal may disorder more easily than its swap suggests. Further pairs were relaxed only with that potential, which puts Dy–Sn (3.26 Å) and Dy–Sn (3.09 Å) higher, though it can misrank them."]}, "run_times": {"this_property": ["The learned potential PET-OMat, relaxations of a supercell with an antisite pair, 2 runs (48 atoms): 43 s (5 defect positions) and 52 s (1 defect position) on 16 vCPUs (AMD EPYC).", "Our DFT code, r²SCAN relaxation in a fixed cell, 7 runs (48 atoms, 16 k-points): from 36 s (4 steps) to 3.8 min (16 steps) on 16 vCPUs, summing to 9.2 min.", "Our DFT code, r²SCAN single point, 13 runs: from 52 s (6 atoms, 1,152 k-points) to 8.0 min (48 atoms, 144 k-points) on 16 vCPUs, summing to 34 min.", "Our DFT code, r²SCAN single point (6 atoms, 128 k-points): 5 s on 4 vCPUs (AMD EPYC).", "Together these used 12 vCPU-hours.", "Its runs, timed or not, include those on the perfect crystal."]}}